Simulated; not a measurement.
{"formula": "BaZnB2O5", "space_group": "C2", "property": "dielectric response", "method": {"name": "r²SCAN perturbation theory, at 0 K", "program": "dft", "known_error": "In our tests against measurements, in r²SCAN, electronic permittivities of main-group and closed-shell compounds were typically 4% too high (65 crystals), and static ones under 20 were 4% off (85, mostly measured at room temperature)."}, "notes": ["The indices and the reflectance, at normal incidence, hold well below the gap and above the vibrations, and the polarisability is by Clausius and Mossotti's relation. A single permittivity is a mean over directions, and the single index and the reflectance follow from the mean electronic permittivity. The principal indices are listed lowest first, and the birefringence is their spread.", "Tensors have x along a and y in the plane of a and b, and a Born tensor is that of the atom at its site's listed position, with a row for each direction of the field. An element's sites are numbered in the structure's order.", "The listed frequencies are harmonic, at Γ and transverse, with each degenerate set given once. Stability away from Γ wasn't calculated.", "The static permittivity is for a cell that keeps its shape, so it leaves out any part from a piezoelectric strain.", "The remaining notes are on the crystal's structure and ground state.", "The gap in r²SCAN is typically 20 to 30% too narrow, by our tests."], "structure": {"cell": {"a": 6.281, "b": 9.171, "c": 4.164, "beta": 99}, "sites": [["Ba", "2a", 0, 0, 0], ["Zn", "2b", 0, 0.4027, 0.5], ["B", "4c", 0.1725, 0.6915, 0.3748], ["O", "2b", 0, 0.7593, 0.5], ["O", "4c", 0.1999, 0.2776, 0.7821], ["O", "4c", 0.2122, 0.5465, 0.4103]], "relaxed_in": "r²SCAN", "starting_structure": "a calculated one, made by putting other elements into a structure from the Materials Project or the Crystallography Open Database and relaxing it with the learned potential PET-OMat"}, "values": {"static_permittivity": 7.57, "electronic_permittivity": 2.88, "ionic_permittivity": 4.7, "refractive_index": 1.7, "principal_refractive_indices": [1.62, 1.724, 1.74], "birefringence": 0.12, "reflectance_below_the_gap": 0.067, "electronic_polarisability_Å3_per_formula_unit": 10.9, "static_permittivity_tensor": [[7.44, 0, -0.24], [0, 8.26, 0], [-0.24, 0, 7.02]], "electronic_permittivity_tensor": [[2.95, 0, -0.08], [0, 3.03, 0], [-0.08, 0, 2.64]], "born_charges_e": [{"site": "Ba", "mean": 2.65, "tensor": [[2.61, 0, -0.11], [0, 2.54, 0], [-0.09, 0, 2.8]]}, {"site": "Zn", "mean": 2.02, "tensor": [[2.25, 0, 0.35], [0, 2.38, 0], [0.17, 0, 1.44]]}, {"site": "B", "mean": 2.03, "tensor": [[2.33, -0.15, -0.97], [-0.06, 2.75, -0.5], [-0.75, -0.29, 0.99]]}, {"site": "O1", "mean": -1.67, "tensor": [[-2.45, 0, 0.94], [0, -1.46, 0], [0.74, 0, -1.1]]}, {"site": "O2", "mean": -1.76, "tensor": [[-1.9, 0.37, 0.18], [0.4, -2.07, -0.24], [0.1, -0.15, -1.31]]}, {"site": "O3", "mean": -1.77, "tensor": [[-1.64, 0.05, 0.2], [0.11, -2.41, 0.3], [0.24, 0.2, -1.25]]}], "infrared_active_frequencies_cm-1": [102, 103, 129, 150, 159, 167, 198, 232, 254, 327, 396, 425, 457, 481, 633, 673, 727, 737, 836, 994, 1147, 1277, 1329, 1349], "permittivity_that_each_adds": [0.67, 0.08, 0.68, 0.53, 0.56, 0.1, 0.47, 0.59, 0.1, 0.04, 0.12, 0.14, 0.02, 0.03, 0.08, 0.0, 0.06, 0.0, 0.0, 0.0, 0.21, 0.01, 0.02, 0.18], "other_optical_frequencies_cm-1": [], "highest_polar_longitudinal_frequency_cm-1": 1472}, "ground_state": {"method": "r²SCAN", "program": "dft", "energy_above_hull_meV_per_atom": 9, "magnetic_order": "none"}, "notes_on_the_results": {"notes": ["Of the 4.70 that the ions add to the mean permittivity, 0.68 comes from the vibration at 129 cm⁻¹ (kinetic energy 42% Ba, 32% O and 20% Zn), 0.67 from that at 102 cm⁻¹ (52% Ba, 28% Zn and 16% O) and 0.59 from that at 232 cm⁻¹ (60% O and 30% Zn). The polar vibrations' mean frequency, weighted by what each adds and taken over inverse squares, is 157 cm⁻¹.", "The lowest optical vibration's kinetic energy is 52% Ba, 28% Zn and 16% O, and the highest one's 76% B and 24% O."]}, "run_times": {"this_property": ["r²SCAN DFPT Γ-point phonons, permittivity and Born charges with their ground state (9 atoms, 80 k-points, further k-points of its own for the field's response): 14 s on 16 vCPUs (AMD EPYC)."]}}